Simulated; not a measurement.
{"formula": "SrErIO6", "space_group": "P-31c", "property": "band gap", "method": {"name": "HSE06, without phonons or spin–orbit coupling, but for the values that name the coupling", "program": "our DFT code", "known_error": "In our tests on crystals other than halides to which it gave 4 to 6 eV, HSE06 missed 14 measured band gaps by 0.4 eV on average, nearly always too narrow, and 28 edges of absorption by as much, either way."}, "notes": ["Real 4f levels can lie within the gap, and absorb light below it.", "The remaining notes are on the crystal's structure and ground state.", "Er is calculated as trivalent, with its 4f electrons held in the core, so their moment and levels are left out. Its PAW file is pslibrary's, regenerated with an added f projector that was set by agreement with VASP.", "The ground state's values with spin–orbit coupling are our DFT code's without it, plus the changes that VASP finds in r²SCAN, since our DFT code can't add it with our PAW files that hold 4f electrons in the core."], "caution": "Some of these results are doubtful; see the notes after them.", "values": {"band_gap_eV": 4.54, "gap_type": "indirect", "valence_top_at": "M", "conduction_bottom_at": "Γ", "least_direct_gap_eV": 4.67, "least_direct_gap_at": "Γ", "band_gap_with_spin_orbit_eV": 4.54, "least_direct_gap_with_spin_orbit_eV": 4.65}, "structure": {"cell": {"a": 5.561, "c": 10.189}, "sites": [["Sr", "2b", 0, 0, 0], ["Er", "2c", "1/3", "2/3", 0.25], ["I", "2d", "2/3", "1/3", 0.25], ["O", "12i", 0.0469, 0.3956, 0.645]], "relaxed_in": "r²SCAN", "starting_structure": "a calculated one from the Alexandria database"}, "ground_state": {"method": "r²SCAN", "program": "our DFT code", "energy_above_hull_meV_per_atom": 0, "band_gap_eV": 3.35, "band_gap_with_spin_orbit_eV": 3.35, "magnetic_order_without_4f_moments": "none"}, "notes_on_the_results": {"notes": ["Spin–orbit coupling doesn't change the gap in VASP's r²SCAN on this structure, and so is taken not to change HSE06's. That is only an estimate. The least direct gap with it is estimated in the same way. The coupling can't be added in our DFT code, since our PAW files with 4f electrons in the core are only scalar-relativistic."]}, "run_times": {"this_property": ["Our DFT code, HSE06 single point (18 atoms, 32 k-points): 19 s on 16 vCPUs (Intel Xeon)."]}}